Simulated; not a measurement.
{"formula": "Ag2CuAsO4", "space_group": "P1", "property": "Seebeck coefficient against doping and temperature", "of": {"carriers": "electrons"}, "method": {"name": "Boltzmann equation at a constant relaxation time, on HSE06's bands with spin–orbit coupling, as our own script fitted them to its levels and r²SCAN's", "program": "The DFT code and BoltzTraP2 26.3.1", "known_error": "In our tests on 16 doped crystals with gaps under 1 eV in r²SCAN, it missed 66 measured coefficients by 20 μV/K in the median, and nine in ten by under 70."}, "notes": ["BoltzTraP2 interpolated the bands from 596 k-points that symmetry leaves distinct, and misses further points near the edges by about 1 meV.", "Each mass is that of one parabolic band with as many electrons and the same conductivity or Seebeck coefficient. Those are of the electrons alone, and count the undoped crystal's own among them.", "The values without an axis are for grains of all orientations side by side. In so low a symmetry the axes are the conductivity's principal ones, which are found anew at each doping and temperature.", "While one sign of carrier conducts, the coefficient depends on how the relaxation time changes with energy, and not on its length. The second set of values has scattering in proportion to the density of states, which in doped crystals missed measurements by more, nearly always falling short, and sometimes had the wrong sign.", "The highest power factor is sought among the dopings of 10¹⁷ to 10²¹ per cm³ that give the coefficient the carriers' own sign, and leave the Fermi level within 0.5 eV of the gap.", "Doping only moves the Fermi level in the static crystal's bands, which is crude at 10²¹ per cm³. Phonon drag and polarons are left out, and whether the crystal can be so doped or so heated isn't calculated.", "The remaining notes are on the crystal's structure and ground state.", "r²SCAN binds monovalent Cu in oxides too weakly against divalent Cu and the metal, by about 0.1 eV for each Cu atom in our test against measurement. So it makes Cu₂O unstable against CuO and Cu, though the real one is stable.", "r²SCAN puts Cu's and Ag's filled d levels too high, so such a compound's gap is typically 0.8 to 1.5 eV too narrow, and can close."], "caution": "Some of these results are doubtful; see the notes after them.", "structure": {"cell": {"a": 4.998, "b": 5.058, "c": 5.294, "alpha": 63.7, "beta": 64.95, "gamma": 85.22}, "sites": [["Ag", "1a", 0, 0, 0], ["Ag", "1a", 0.1661, 0.7502, 0.5344], ["Cu", "1a", 0.3814, 0.6061, 0.9755], ["As", "1a", 0.7407, 0.3126, 0.4837], ["O", "1a", 0.0924, 0.2628, 0.2618], ["O", "1a", 0.5272, 0.9908, 0.6308], ["O", "1a", 0.6147, 0.5976, 0.2576], ["O", "1a", 0.753, 0.3794, 0.7667]], "relaxed_in": "r²SCAN", "starting_structure": "a calculated one from the Alexandria database"}, "values": {"net_doping_per_cm3": [1e+18, 1e+19, 1e+20, 1e+21], "seebeck_coefficient_microvolt_per_K": {"300 K": [-443, -249, -85, null], "600 K": [-528, -331, -147, null], "900 K": [-555, -380, -191, null]}, "seebeck_coefficient_with_scattering_by_density_of_states_microvolt_per_K": {"300 K": [-401, -211, -62, null], "600 K": [-488, -292, -115, null], "900 K": [-529, -340, -154, null]}, "seebeck_coefficient_by_axis_microvolt_per_K": {"best conducting": {"300 K": [-441, -247, -83, null], "600 K": [-524, -328, -144, null], "900 K": [-555, -376, -187, null]}, "second": {"300 K": [-444, -249, -86, null], "600 K": [-529, -332, -148, null], "900 K": [-544, -382, -192, null]}, "third": {"300 K": [-450, -256, -92, null], "600 K": [-538, -340, -156, null], "900 K": [-569, -391, -200, null]}}, "conductivity_over_relaxation_time_1e18_per_ohm_m_s": {"300 K": [0.048, 0.48, 4.8, null], "600 K": [0.048, 0.48, 4.8, null], "900 K": [0.052, 0.48, 4.7, null]}, "conductivity_over_relaxation_time_by_axis_1e18_per_ohm_m_s": {"best conducting": {"300 K": [0.081, 0.81, 7.9, null], "600 K": [0.079, 0.79, 7.8, null], "900 K": [0.085, 0.77, 7.6, null]}, "second": {"300 K": [0.038, 0.38, 3.9, null], "600 K": [0.038, 0.38, 3.8, null], "900 K": [0.042, 0.38, 3.8, null]}, "third": {"300 K": [0.025, 0.25, 2.7, null], "600 K": [0.026, 0.26, 2.8, null], "900 K": [0.03, 0.28, 2.8, null]}}, "undoped_seebeck_coefficient_microvolt_per_K": {"600 K": -685, "900 K": -496}, "undoped_seebeck_coefficient_with_scattering_by_density_of_states_microvolt_per_K": {"600 K": -924, "900 K": -629}, "undoped_seebeck_coefficient_by_axis_microvolt_per_K": {"best conducting": {"600 K": -740, "900 K": -528}, "second": {"600 K": -539, "900 K": -404}, "third": {"600 K": -764, "900 K": -546}}, "undoped_conductivity_over_relaxation_time_1e18_per_ohm_m_s": {"600 K": 0.00028, "900 K": 0.016}, "undoped_conductivity_over_relaxation_time_by_axis_1e18_per_ohm_m_s": {"best conducting": {"600 K": 0.00045, "900 K": 0.026}, "second": {"600 K": 0.00025, "900 K": 0.014}, "third": {"600 K": 0.00015, "900 K": 0.0092}}, "undoped_carriers_of_each_sign_per_cm3": {"600 K": 5100000000000000.0, "900 K": 3e+17}, "fermi_level_above_the_conduction_band_bottom_eV": {"300 K": [-0.07, 0.0, 0.11, null], "600 K": [-0.19, -0.07, 0.09, null], "900 K": [-0.32, -0.15, 0.06, null]}, "conductivity_mass_in_electron_masses": {"300 K": [0.59, 0.59, 0.58, null], "600 K": [0.59, 0.59, 0.59, null], "900 K": [0.59, 0.59, 0.59, null]}, "seebeck_mass_in_electron_masses": {"300 K": [0.68, 0.67, 0.64, null], "600 K": [0.65, 0.65, 0.64, null], "900 K": [0.64, 0.64, 0.64, null]}, "highest_power_factor_over_relaxation_time_1e10_W_per_m_K2_s": {"300 K": 3.9, "600 K": 10, "900 K": 19}, "doping_at_that_power_factor_per_cm3": {"300 K": 4e+19, "600 K": 1e+20, "900 K": 2e+20}, "seebeck_coefficient_at_that_power_factor_microvolt_per_K": {"300 K": -137, "600 K": -139, "900 K": -138}, "gap_of_these_bands_eV": 1.07}, "ground_state": {"method": "r²SCAN", "program": "dft", "energy_above_hull_meV_per_atom": 71, "magnetic_order": "none"}, "notes_on_the_results": {"notes": ["The bands are r²SCAN's, corrected by a fit to HSE06's own levels at 77 k-points. Near the edges the fit misses a point that is left out of it by about 9 meV, on average.", "The bands have a gap of 1.07 eV, against a gap of 0.31 eV in r²SCAN with spin–orbit coupling.", "Within 0.3 eV of their bottom, the conduction bands have minima at Γ (one valley).", "The undoped crystal's own electrons and holes change the coefficient by 10 μV/K or more up to 10¹⁸ per cm³ at 900 K, and the second set's often at heavier doping and lower temperature too. Those values hang on the gap, and on giving electrons and holes the same relaxation time.", "The undoped values hang on the gap, and the coefficient above all on the assumption that electrons and holes have the same relaxation time. At 600 K they hold only for a perfect crystal, since a real one's defects can outnumber so few carriers. At 600 K the coefficient can be tens of μV/K off, since the sums count no state over 18 kT from the Fermi level. At 300 K the gap is too wide for the sums to give them.", "A null Seebeck coefficient at one doping is where the Fermi level would lie over 0.5 eV beyond the gap, which wasn't calculated."]}, "run_times": {"this_property": ["r²SCAN+SOC single point with band energies, 8 runs (8 atoms, 180 k-points): from 17 s (bands at 19 k-points) to 35 s (bands at 152 k-points) on 16 vCPUs (AMD EPYC), summing to 3.6 min.", "Gaussian-process model of a hybrid's correction to the bands, 4 runs: 3 to 7 s each on 4 vCPUs (AMD EPYC), summing to 18 s.", "HSE06+SOC single point with band energies, 3 runs (8 atoms, 36 k-points, light settings): from 64 s to 65 s (both of those: bands at 18 k-points) on 16 vCPUs (AMD EPYC), summing to 3.2 min.", "BoltzTraP2, band interpolation and Boltzmann transport (8 atoms, 8 bands, 596 irreducible k-points): 21 s on 4 vCPUs (AMD EPYC).", "BoltzTraP2, band interpolation and search for valleys (8 atoms, 8 bands, 596 irreducible k-points): 14 s on 4 vCPUs (AMD EPYC).", "Together these used 1.9 vCPU-hours."]}}